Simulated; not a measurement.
{"formula": "K4U3TiN8", "space_group": "C2", "property": "effective masses", "method": {"name": "r²SCAN without spin–orbit coupling or phonons, as the bare bands' conductivity masses, averaged over each edge's carriers at 300 K", "program": "The DFT code and BoltzTraP2 26.3.1"}, "notes": ["A carrier's mass is the harmonic mean over directions.", "The distance to the next band is the least at one k-point, among the states within 0.1 eV of the edge.", "The moments are held in their order, which a real crystal may have lost at 300 K. Another order, even of nearly the same energy, can halve or double a heavy mass.", "Values are capped at 50 mₑ. A heavier mass is only rough, and the interpolation's noise can make it far too light.", "The calculated cell is nearly 8 copies of a smaller one. That folds the bands, so the next band can be the same one, brought from another wavevector.", "In reality an actinide's 5f bands are much changed by spin–orbit coupling and by correlation, which are left out, so the figures for any edge that is made of them are only a rough guide.", "The remaining notes are on the crystal's structure and ground state.", "A partly filled 5f shell has several states in r²SCAN, and a calculation can end in one that is up to 0.1 eV per atom above the lowest, with another gap and another ranking of the magnetic orders. An order of the 5f electrons can distort a crystal far more here than it really does: in our tests it strained a cubic one by 3.5%. In our tests against measurement, r²SCAN bound U₂N₃ too strongly, by 0.12 to 0.15 eV per atom, though it had UN's formation energy right.", "The ground state's moments on uranium are the spins alone, without the orbital moments that spin–orbit coupling brings. The real moments on uranium, and their order, may be quite different, or they may vanish.", "r²SCAN puts the filled 5f levels of uranium too high and the empty ones too low, so the real gap may be much wider than r²SCAN's.", "The ground state's two gaps alone don't show whether spin–orbit coupling has inverted the bands.", "With spin–orbit coupling a gap in r²SCAN is usually too narrow, unless the bands are inverted, so it needn't be nearer the real one than the gap without.", "r²SCAN can choose the wrong magnetic order, or give one to a crystal that really has none."], "caution": "Some of these results are doubtful; see the notes after them.", "structure": {"cell": {"a": 11.877, "b": 6.961, "c": 7.504, "beta": 122.31}, "sites": [["K", "2a", 0, 0, 0], ["K", "2a", 0, 0.4891, 0], ["K", "4c", 0.2443, 0.7641, 0.994], ["U", "2b", 0, 0.5123, 0.5], ["U", "4c", 0.2465, 0.7566, 0.4947], ["Ti", "2b", 0, 0.0478, 0.5], ["N", "4c", 0.0213, 0.251, 0.3399], ["N", "4c", 0.0302, 0.7274, 0.3246], ["N", "4c", 0.2096, 0.0103, 0.652], ["N", "4c", 0.2187, 0.5111, 0.6648]], "relaxed_in": "r²SCAN", "starting_structure": "a calculated one from the Alexandria database"}, "values": {"electron_mass_mₑ": 24, "electron_masses_by_direction_mₑ": {"along b": 12, "at 10° from a": 34, "at 10° from the normal to the ab plane": "over 50"}, "electron_density_of_states_mass_mₑ": 16, "effective_density_of_conduction_states_at_300_K_per_cm3": 1.6e+21, "distance_to_the_next_conduction_band_of_its_spin_eV": 0.0, "hole_mass_mₑ": 41, "hole_masses_by_direction_mₑ": {"at 24° from the normal to the ab plane": 21, "at 2° from [10−1]": "over 50", "along b": "over 50"}, "hole_density_of_states_mass_mₑ": 21, "effective_density_of_valence_states_at_300_K_per_cm3": 2.4e+21, "distance_to_the_next_valence_band_of_its_spin_eV": 0.0}, "ground_state": {"method": "r²SCAN", "program": "dft", "energy_above_hull_meV_per_atom": 35, "magnetic_order": "antiferromagnetic", "kind_of_order_is_decided_in_this_method": false}, "notes_on_the_results": {"notes": ["Electrons: 11.8 mₑ along b, 33.5 at 10° from a and 98 at 10° from the normal to the ab plane, with a harmonic mean of 24.0. Their density-of-states mass, with all bands and valleys, is 15.8 mₑ. At the edge's own wavevector, the next band of its spin lies 0.06 eV higher. Among the states within 0.1 eV of the edge, that vertical distance falls to zero.", "Holes: 21.3 mₑ at 24° from the normal to the ab plane, 73 at 2° from [10−1] and 75 along b, with a harmonic mean of 40.6. Their density-of-states mass, with all bands and valleys, is 21.0 mₑ. At the edge's own wavevector, the next band of its spin lies 0.01 eV lower. Among the states within 0.1 eV of the edge, that vertical distance falls to zero.", "The gap of these bands, 0.59 eV, is well under HSE06's, 2.55, so their edges may be other states than the real ones, or have other shapes.", "The remaining notes are on the crystal's structure and ground state.", "The crystal's relaxation began in space group R-3m with 16 atoms in the primitive cell, and didn't keep that symmetry.", "Against the structure on which the magnetic orders were first compared, the lowest one's relaxation strains the crystal by up to 1.8% and shifts atoms by up to 0.29 Å."], "on_the_method": {"known_error": "We have no test on magnets or on bands as narrow as its electrons' and holes', whose masses depend strongly on the functional, and whose real carriers often hop as small polarons."}}, "run_times": {"this_property": ["r²SCAN single point with band energies, 5 runs (32 atoms, 512 k-points, spin-polarised): from 4.1 min (bands at 1 k-point) to 10 min (bands at 320 k-points) on 16 vCPUs (Intel Xeon), summing to 39 min.", "BoltzTraP2, band interpolation and Boltzmann transport (32 atoms, 20 bands, 82 irreducible k-points): 7 s on 4 vCPUs (AMD EPYC).", "Together these used 10 vCPU-hours."]}}